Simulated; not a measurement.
{"formula": "LaBiSb2", "space_group": "P4/mmm", "property": "relaxed structure and formation energy", "method": {"name": "r²SCAN+rVV10", "program": "dft"}, "notes": ["A learned potential took the relaxation's first steps, and DFT finished it. No distortion of lower symmetry was looked for, except any that an order of spins or orbitals brings, so the crystal may be unstable against one.", "The values with spin–orbit coupling rest on a further run, with no atom moved. All the others leave it out.", "The hull is built from a list of measured and predicted phases of these elements, in the same method. Most of those were relaxed by a learned potential and then loosely by DFT, which in a few left the potential's cell as it was.", "Without spin–orbit coupling, which lowers free atoms of Tl, Pb, Bi and Po, the cohesive energy is too high.", "The states at the Fermi level are averaged over about 0.1 eV.", "The formation energy is relative to double hcp La, rhombohedral Bi and rhombohedral Sb.", "Our list of phases has no other structure of this formula, so none was compared."], "values": {"formation_energy_eV_per_atom": -0.672, "energy_above_hull_meV_per_atom": 110, "cohesive_energy_eV_per_atom": 3.76, "band_gap_eV": 0.0, "states_at_fermi_level_per_eV_per_atom": 0.55, "unenhanced_sommerfeld_coefficient_mJ_per_K2_per_mol_of_atoms": 1.3, "density_g_per_cm3": 8.45, "volume_Å3_per_atom": 29.05, "magnetic_order": "none", "formation_energy_with_spin_orbit_eV_per_atom": -0.664, "band_gap_with_spin_orbit_eV": 0.0, "states_at_fermi_level_with_spin_orbit_per_eV_per_atom": 0.63, "dimensions_of_bonding": 3, "is_polar": false, "nearest_neighbours_Å": {"Bi–Sb": 3.39, "La–Sb": 3.39}, "neighbours": {"La": "8 Sb at 3.39 Å and 4 Bi at 3.61 Å [cuboctahedron]", "Bi": "8 Sb at 3.39 Å and 4 La at 3.61 Å", "Sb": "4 La at 3.39 Å and 4 Bi at 3.39 Å"}, "shortest_distances_of_other_pairs_Å": {"Sb–Sb": 3.61}, "lowest_mixture_of_other_formulas": [{"formula": "LaSb2", "space_group": "Cmce", "share_of_atoms": 0.75, "formation_energy_eV_per_atom": -1.043, "structure_is_from": "the Materials Project"}, {"formula": "Bi", "share_of_atoms": 0.25}], "energy_above_that_mixture_meV_per_atom": 110}, "structure": {"cell": {"a": 5.099, "c": 4.469}, "sites": [["La", "1a", 0, 0, 0], ["Bi", "1c", 0.5, 0.5, 0], ["Sb", "2e", 0, 0.5, 0.5]], "relaxed_in": "r²SCAN+rVV10", "before_relaxation": {"source": "a calculated one from the Alexandria database", "space_group": "P4/mmm", "cell": {"a": 5.204, "c": 4.392}, "sites": [["La", "1a", 0, 0, 0], ["Bi", "1c", 0.5, 0.5, 0], ["Sb", "2e", 0, 0.5, 0.5]]}}, "notes_on_the_results": {"notes": ["No lower state came from starting with parallel or opposed spins."], "on_the_method": {"known_error": "On compounds with a large volume per atom in our tests, it missed measured formation enthalpies by 0.06 eV per atom and volumes by 1.7% on average. Its competing phases and elements may have used any of our builds. Put on one zero, their energies agreed within 0.13 meV per atom in nine of ten, but about one magnetic run in fifty ended in another state."}}, "run_times": {"relaxation_and_ground_state": ["The learned potential PET-MAD, first guess at the structure, which DFT may not use (4 atoms): 9 s on 4 vCPUs (AMD EPYC).", "r²SCAN+rVV10 single point, 9 runs: from 5 s (4 atoms, 250 k-points, light settings) to 17 s (8 atoms, 144 k-points, spin-polarised, light settings) on 4 vCPUs (AMD EPYC), summing to 89 s.", "r²SCAN+rVV10 relaxation, 2 runs (4 atoms): 11 s (300 k-points, 7 steps) and 11 s (320 k-points, 3 steps) on 4 vCPUs (AMD EPYC).", "r²SCAN+rVV10 relaxation (4 atoms, 1,800 k-points, 8 steps): 19 s on 16 vCPUs (AMD EPYC).", "r²SCAN+rVV10 single point with band energies (4 atoms, 384 k-points, bands at 183 k-points): 13 s on 4 vCPUs (AMD EPYC).", "r²SCAN+rVV10 single point with density of states (4 atoms, 1,573 k-points): 21 s on 4 vCPUs (AMD EPYC).", "r²SCAN+rVV10+SOC single point with density of states (4 atoms, 1,573 k-points): 16 s on 16 vCPUs (AMD EPYC).", "Together these used 20 vCPU-minutes."]}}